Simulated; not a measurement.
{"formula": "SrCe2PuAs4", "space_group": "P2/m", "property": "electric field gradients and quadrupole couplings", "method": {"name": "r²SCAN+rVV10", "program": "dft", "known_error": "In our tests on 74 crystals, none a known magnet or with a U, 83 quadrupole couplings lay typically 10% from the measured ones, but small ones can be far off, and in four salts with nearly degenerate d orbitals Fe's Mössbauer splittings were mostly 1.6 to 3 times too large."}, "notes": ["Spin–orbit coupling is left out, which can move the gradients at and beside Ce and Pu. In our tests it moved some heavy elements' by next to nothing, and Bi's in Bi₂Se₃ by over half.", "The gradients are those of the magnetic state, whose order, uneven filling of the orbitals or slight distortion can give a site a gradient or an asymmetry that the structure's symmetry forbids.", "The remaining notes are on the crystal's structure and ground state.", "r²SCAN leaves the 4f electron of trivalent Ce at the Fermi level, which can make an insulator a metal. A partly filled 4f shell has several states in r²SCAN, and a calculation can end in one that is up to 0.1 eV per atom above the lowest.", "A partly filled 5f shell has several states in r²SCAN, and a calculation can end in one that is up to 0.1 eV per atom above the lowest, with another gap and another ranking of the magnetic orders. In our tests, r²SCAN's volumes for metals with moments on plutonium ran from 6% too small to 10% too large.", "The ground state's moments on plutonium are the spins alone, without the orbital moments that spin–orbit coupling brings. The real moments on plutonium, and their order, may be quite different, and in many such metals they vanish.", "Spin–orbit coupling, which is left out, splits the 5f bands of plutonium, and DFT can miss strong correlation in them, so the real states at the Fermi level may be quite different.", "r²SCAN+rVV10 can give a metal moments that are too large, or that the real one lacks, and can choose the wrong order."], "caution": "Some of these results are doubtful; see the notes after them.", "values": {"sites": null}, "structure": {"cell": {"a": 7.395, "b": 4.265, "c": 7.415, "beta": 109.37}, "sites": [["Sr", "1a", 0, 0, 0], ["Ce", "1e", 0.5, 0.5, 0], ["Ce", "1g", 0.5, 0, 0.5], ["Pu", "1f", 0, 0.5, 0.5], ["As", "2m", 0.255, 0, 0.7393], ["As", "2n", 0.2656, 0.5, 0.2694]], "relaxed_in": "r²SCAN+rVV10", "starting_structure": "a calculated one from the Alexandria database"}, "ground_state": {"method": "r²SCAN+rVV10", "program": "dft", "energy_above_hull_meV_per_atom": 9, "magnetic_order": "ferrimagnetic", "kind_of_order_is_decided_in_this_method": false}, "notes_on_the_results": {"notes": ["The gradients are for atoms at rest. Vzz is the tensor's principal value of largest size, in 10²¹ V/m², and η its asymmetry. C_Q is the size of eQVzz/h, for ⁷⁵As, which has spin 3/2 and Q = +311 mb (Stone, IAEA, INDC(NDS)-0833, 2021). A site's number counts its element's sites in the structure's order. None is given as a value, since a gradient at As didn't settle.", "The gradient at As1 didn't settle, since its Vzz of about +0.96 changes by 0.77 on a coarser mesh of k-points.", "The gradient at As2 didn't settle, since its Vzz of about −0.88 changes by 0.23 on a coarser mesh of k-points.", "Vzz at other sites: Sr +0.85, Ce1 +12.0, Ce2 −1.48, Pu −9.27. Vzz at Ce and Pu is unsure, since the f shell may be partly filled, and this calculation can't be relied on for which of its orbitals are filled.", "At another element's site that isn't called unsure, a coarser mesh of k-points may change the gradient by up to a quarter, or by 0.04 × 10²¹ V/m² where it is small.", "The remaining notes are on the crystal's structure and ground state.", "The magnetic order is undecided, since the lowest states are too close to rank with confidence.", "A further run with spin–orbit coupling ended with markedly other moments than the ground state's, which may or may not be the coupling's doing."]}, "run_times": {"this_property": ["r²SCAN+rVV10 single point with electric field gradients, with its SCF unconverged (8 atoms, 1,760 k-points, spin-polarised): 6.5 min on 16 vCPUs (AMD EPYC).", "r²SCAN+rVV10 single point with electric field gradients (8 atoms, 1,760 k-points, spin-polarised): 30 min on 32 vCPUs (Intel Xeon).", "r²SCAN+rVV10 single point with electric field gradients (8 atoms, 864 k-points, spin-polarised): 10 min on 16 vCPUs (Intel Xeon).", "Together these used 20 vCPU-hours."]}}